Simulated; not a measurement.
{"title": "H(g) + SiH₃* → SiH₂* + H₂(g), at a surface Si atom on otherwise H-covered 4H-SiC(11-20)", "sort": "abstraction by a radical", "process": "epitaxy on 4H-SiC from the vapour, or its doping, pretreatment or contamination", "equation": "H(g) + SiH₃* → SiH₂* + H₂(g)", "surface": "H-covered 4H-SiC(11-20): the unreconstructed a-plane. Each dangling bond bears H, except at the reacting site. The site is two bonded surface atoms (Si and C), of which the first bears SiH₃ and the second H. The step takes place at the first of those two atoms. In the equation, * marks a group on the surface.", "molecules": ["atomic hydrogen"], "series": [{"series": "abstraction by a radical, as the reaction changes (crystal: 4H-SiC; face: (11-20); cover of the other sites: H; other atom's group: H; at a surface Si atom)", "what_changes": "the reaction", "here": "H(g) + SiH₃* → SiH₂* + H₂(g)"}, {"series": "abstraction by a radical, as the face changes (reaction: H(g) + SiH₃* → SiH₂* + H₂(g); crystal: 4H-SiC; cover of the other sites: H; other atom's group: H)", "what_changes": "the face", "here": "(11-20), at a surface Si atom"}], "method": {"slab": "The slab has 5 atomic layers, and was built at the bulk's r²SCAN+rVV10 lattice constants. Its lowest layer is held, as is the underside's ending of H. The top's reconstruction and cover were chosen, and weren't tested against others. For this record DFT relaxed all but the 32 held atoms of the slab's 115 (Si₄₁C₄₀H₃₄), in a periodic cell of 10.65 by 10.07 Å at 90° (1.07 nm²) that is 25 Å high.", "dft": "Plane-wave PAW DFT in our DFT code, with a cutoff of 510 eV (around which the plane waves fade out), a 2×2 mesh of k-points shifted from Γ by 0.5 and 0.5 of a step, Gaussian smearing of 0.02 eV and a dipole correction. Each gas is one molecule in a box, at the same cutoff. Structures were converged on r²SCAN+rVV10's own forces, to 0.03 eV/Å unless a doubt says otherwise, by our optimiser, in which a learned potential only chooses the next point. Each energy is then a single point with a search for lower electronic states, magnetic ones included. The values in HSE06-D3(BJ), rev-vdW-DF2, RPBE and ωB97M-V are such single points on r²SCAN+rVV10's structures, and not those methods' own minima or saddles. RPBE has no dispersion term, so can put a state that dispersion binds, as it does a large adsorbed molecule, far too high.", "search": "Paths were searched with the potential PET-MAD (PET-MAD-S 1.6, learned from r²SCAN without spin), with D3(BJ) added. From 3 choices of reacting atoms it relaxed 240 poses with the bonds half made, tried to climb from 21 of them to saddles, and drove the bonds from 30 other starts, and found 5 paths, repeats included. One of the lowest paths was then tried in DFT. A path, or another reaction altogether, may exist.", "zero_point_terms": "They are harmonic, from the vibrations of 6 atoms at and around the reacting bonds, with all the others held. Each is for r²SCAN+rVV10's own states, and needn't suit a method whose value is between others.", "warnings": "The optimiser's points go through the program's interface for dynamics, which can warn of a trajectory's energy whenever the search jumps to an unrelated structure. A real change of electronic state at a given structure shows against its single point, and is then listed as a doubt."}, "known_errors": ["This sort of step missed our check against measurements. Against 3 measured activation energies for an H atom to take hydrogen from silicon or diamond, with zero-point terms added and the lowest of our mechanisms for each, r²SCAN+rVV10 was off by 0.15 eV on average (131% of their mean size), and too low in each. Most of that error is diamond's, as silicon has almost no barrier.", "In 94 random steps of this kind, a second search with two to four times the tries found a path more than 0.1 eV lower, or one with no barrier, in 6, where barriers averaged 1.0 eV. Six slower ones hadn't ended, and neither search can find a mechanism that wasn't among its routes.", "On our structures, mostly of non-metals, VASP's single points repeated 133 of r²SCAN+rVV10's barriers to 0.008 eV on average (1% of their mean size), and 159 reaction energies to 0.012 eV (1%). A finer k-mesh moved such values by under 0.01 eV on average (under 1%), and by 0.17 eV at most.", "Energies are electronic ones, extrapolated to no smearing, with no zero-point, thermal or entropy terms and no spin–orbit coupling. They hold for this slab and coverage, and the slab's size wasn't varied for this case."], "reacting_bonds": {"where_the_product's_search_began": "the radical bonds to the H atom", "bonds_to_form": ["H116–H113"], "bonds_to_break": ["Si112–H113"]}, "outcome": "No path for this step was found, so the barrier is unknown. One search ended thus: “It reacted in another way first.” The product is the lowest that a separate search with the potential found, relaxed by DFT.", "values": [{"quantity": "barrier", "definition": "No path was found.", "eV": null}, {"quantity": "reaction energy", "definition": "The energy of the products apart less that of the reactants apart. It's negative where the step releases energy.", "eV": {"r²SCAN+rVV10": -0.88, "HSE06-D3(BJ)": -0.78, "rev-vdW-DF2": -0.96, "RPBE": -0.92, "ωB97M-V": -0.69}, "agreement": "The slab's 4 methods with dispersion agree on the sign, and span 0.27 eV, or 31% of r²SCAN+rVV10's value. RPBE, without dispersion, has the same sign as r²SCAN+rVV10.", "zero_point_term_to_add_eV": {"r²SCAN+rVV10": 0.02}}], "states": {"about": "All of these are r²SCAN+rVV10's, unless a key names another method. An atom's number is its place in the cell, and a bonded neighbour is any atom within about 1.3 times the sum of the covalent radii, which at a saddle can be a mere contact. Stiff vibrations are the harmonic ones above 1300 cm⁻¹, of the atoms around the reacting bonds alone. Bader's charges are left out where their basins were doubtful, and on a slab with covalent bonds between like atoms, where their signs can mislead. Löwdin's are on another scale, and are too positive by the electrons that their orbitals miss, as their mean shows. Atoms' moments are Hirshfeld's. A slab's gap and edges are those of the whole thin slab at its k-points, surface states and underside included, so they aren't the material's own. Those points omit Γ, so they can overstate even the slab's gap, and serve only to compare states. Where a molecule has no bound empty level, its LUMO is a state of its box. The dipole is the whole cell's, and is positive where its positive end is on top.", "in_order": [{"state": "the surface before the step", "is": "a minimum", "lengths_Å": {"Si112–H113": 1.49}, "stiff_vibrations_per_cm": [2175, 2197, 2205], "bonded_neighbours_Å": {"Si112": "H113 1.49, H115 1.49, H114 1.49, Si9 2.36", "H113": "Si112 1.49"}, "bader_charges_e": {"Si112": 1.93, "H113": -0.69}, "loewdin_charges_e": {"Si112": 0.33, "H113": -0.08, "mean of all atoms": 0.04}, "gap_eV": {"r²SCAN+rVV10": 3.92, "HSE06-D3(BJ)": 4.52}, "band_edges_from_the_vacuum_eV": {"r²SCAN+rVV10": {"highest_filled": -5.72, "lowest_empty": -1.8}, "HSE06-D3(BJ)": {"highest_filled": -6.11, "lowest_empty": -1.59}}, "dipole_e_Å": -0.08}, {"state": "the arriving gas", "is": "an atom of H", "bonded_neighbours_Å": {"H116": "none"}, "bader_charges_e": {"H116": 0.0}, "loewdin_charges_e": {"H116": 0.0, "mean of all atoms": 0.0}, "moments_muB": {"molecule": 1.0, "H116": 1.0}}, {"state": "the surface after the step", "is": "a minimum", "stiff_vibrations_per_cm": [2162, 2184], "bonded_neighbours_Å": {"Si112": "H115 1.49, H114 1.49, Si9 2.35"}, "loewdin_charges_e": {"Si112": 0.16, "mean of all atoms": 0.04}, "moments_muB": {"cell": 1.0, "Si112": 0.71}, "gap_eV": {"r²SCAN+rVV10": 2.1, "HSE06-D3(BJ)": 2.5}, "band_edges_from_the_vacuum_eV": {"r²SCAN+rVV10": {"highest_filled": -5.25, "lowest_empty": -3.15}, "HSE06-D3(BJ)": {"highest_filled": -5.52, "lowest_empty": -3.02}}, "dipole_e_Å": -0.1}, {"state": "the leaving gas", "is": "a molecule of H₂", "lengths_Å": {"H116–H113": 0.74}, "stiff_vibrations_per_cm": [4433], "bonded_neighbours_Å": {"H113": "H116 0.74", "H116": "H113 0.74"}, "bader_charges_e": {"H113": 0.0, "H116": 0.0}, "loewdin_charges_e": {"H113": 0.04, "H116": 0.04, "mean of all atoms": 0.04}, "homo_lumo_gap_eV": {"r²SCAN+rVV10": 10.91, "HSE06-D3(BJ)": 11.49}}]}, "structures": {"about": "Positions in Å of the reacting groups and the atoms that hold them, with the vacuum along +z. The slab is periodic in its plane, so two bonded atoms may be printed a cell apart. The minima and saddles are r²SCAN+rVV10's.", "the surface before the step": "Si9 4.45 5.05 13.38; Si112 3.78 4.64 15.60; H113 3.67 3.23 16.05; H114 4.89 5.28 16.37; H115 2.52 5.33 16.00", "the surface after the step": "Si9 4.46 5.06 13.37; Si112 3.74 4.48 15.53; H114 4.91 4.51 16.45; H115 2.66 5.32 16.12"}, "run_times": ["relaxations with the learned potential PET-MAD and D3(BJ) (115 atoms): 26 s on 8 vCPUs (AMD EPYC).", "search for the step's paths with the learned potential PET-MAD and D3(BJ), 2 runs (116 atoms): 3,933 to 5,680 s each on 16 vCPUs (AMD EPYC).", "r²SCAN+rVV10 relaxation in our DFT code, with the learned potential PET-MAD choosing the steps, 3 runs (114 to 115 atoms): 161 to 408 s each on 16 vCPUs (AMD EPYC, AMD EPYC 9755, Intel Xeon).", "r²SCAN+rVV10 single point in our DFT code, with a search for lower electronic states, 3 runs (114 to 115 atoms): 86 to 135 s each on 16 vCPUs (AMD EPYC, AMD EPYC 9755, Intel Xeon).", "r²SCAN+rVV10 relaxation of a molecule in our DFT code, with the learned potential PET-MAD choosing the steps, 3 runs (1 to 2 atoms): 33 to 40 s each on 8 vCPUs (AMD EPYC, Intel Xeon).", "r²SCAN+rVV10 single point of a molecule in our DFT code, with a search for lower electronic states, 3 runs (1 to 2 atoms): 34 to 67 s each on 8 vCPUs (AMD EPYC, Intel Xeon).", "r²SCAN+rVV10 search for saddles and their ends in our DFT code, with the learned potential PET-MAD choosing the steps, 3 runs (116 atoms): 3,474 to 17,846 s each on 16 vCPUs (AMD EPYC, Intel Xeon).", "search for the lowest product with the learned potential PET-MAD and D3(BJ), 2 runs (116 atoms): 133 to 164 s each on 16 vCPUs (AMD EPYC).", "rev-vdW-DF2 single point of a molecule in our DFT code, with a search for lower electronic states, 3 runs (1 to 2 atoms): 10 to 30 s each on 8 vCPUs (AMD EPYC, Intel Xeon).", "RPBE single point of a molecule in our DFT code, with a search for lower electronic states, 3 runs (1 to 2 atoms): 7 to 16 s each on 8 vCPUs (AMD EPYC, Intel Xeon).", "HSE06-D3(BJ) single point of a molecule in our DFT code, with a search for lower electronic states, 3 runs (1 to 2 atoms): 8 to 12 s each on 8 vCPUs (AMD EPYC, Intel Xeon).", "ωB97M-V single point of a molecule in our DFT code, with a search for lower electronic states, 3 runs (1 to 2 atoms): 18 to 71 s each on 8 vCPUs (AMD EPYC, Intel Xeon).", "rev-vdW-DF2 single point in our DFT code, with a search for lower electronic states, 3 runs (114 to 115 atoms): 62 to 137 s each on 16 vCPUs (AMD EPYC, Intel Xeon, Intel Xeon 6975P-C).", "RPBE single point in our DFT code, with a search for lower electronic states, 3 runs (114 to 115 atoms): 34 to 64 s each on 16 vCPUs (AMD EPYC, Intel Xeon).", "HSE06-D3(BJ) single point in our DFT code, with a search for lower electronic states, 2 runs (114 to 115 atoms): 271 to 279 s each on 16 vCPUs (AMD EPYC, AMD EPYC 9R45).", "ωB97M-V single point in our DFT code, with a search for lower electronic states, 2 runs (114 to 115 atoms): 1,181 to 3,517 s each on 16 vCPUs (AMD EPYC, Intel Xeon).", "r²SCAN+rVV10 force constants by finite differences in our DFT code, 3 runs (114 to 115 atoms): 351 to 785 s each on 16 vCPUs (AMD EPYC, Intel Xeon).", "r²SCAN+rVV10 force constants by finite differences in our DFT code, 3 runs (1 to 2 atoms): 19 to 36 s each on 8 vCPUs (AMD EPYC, Intel Xeon).", "HSE06-D3(BJ) single point in our DFT code, with a search for lower electronic states (114 atoms): 18 s on one H100.", "ωB97M-V single point in our DFT code, with a search for lower electronic states (114 atoms): 37 s on one H100."]}